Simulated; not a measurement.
{"formula": "Na4LaSc3Se8", "space_group": "R-3m", "property": "electric field gradients and quadrupole couplings", "method": {"name": "r²SCAN", "program": "dft", "known_error": "In our tests on 74 crystals, 83 quadrupole couplings of various elements lay typically 10% from the measured ones, and within 25% four times in five, though small ones can be far off."}, "notes": ["The gradients are for atoms at rest. Vzz is the tensor's principal value of largest size. A coupling is the size of eQVzz/h, for the isotope's tabulated quadrupole moment Q (Stone, IAEA, INDC(NDS)-0833, 2021). A site's number counts its element's sites in the structure's order.", "The remaining notes are on the crystal's structure and ground state.", "The gap in r²SCAN is typically 20 to 30% too narrow, by our tests."], "caution": "Some of these results are doubtful; see the notes after them.", "structure": {"cell": {"a": 8.096, "c": 20.691}, "sites": [["Na", "3a", 0, 0, 0], ["Na", "9e", 0.5, 0, 0], ["La", "3b", 0, 0, 0.5], ["Sc", "9d", 0.5, 0, 0.5], ["Se", "6c", 0, 0, 0.2391], ["Se", "18h", 0.1561, 0.8439, 0.0912]], "relaxed_in": "r²SCAN", "starting_structure": "a calculated one from the Alexandria database"}, "values": {"sites": {"Na1": {"Vzz_1e21_V_per_m2": -0.3, "asymmetry": 0.0, "Vzz_axis": "along c", "isotope": "23Na", "quadrupole_coupling_size_MHz": 0.744, "highest_NQR_line_MHz": 0.372}, "Na2": {"Vzz_1e21_V_per_m2": -0.169, "asymmetry": 0.37, "Vzz_axis": "at 33° to its shortest bond (to Se)", "isotope": "23Na", "quadrupole_coupling_size_MHz": 0.425, "highest_NQR_line_MHz": 0.217}, "La": {"Vzz_1e21_V_per_m2": 3.81, "asymmetry": 0.0, "isotope": "139La", "quadrupole_coupling_size_MHz": 19.0, "highest_NQR_line_MHz": 4.06}, "Sc": {"Vzz_1e21_V_per_m2": 0.66, "asymmetry": 0.99, "isotope": "45Sc", "quadrupole_coupling_size_MHz": 3.51, "highest_NQR_line_MHz": 0.672}, "Se1": {"Vzz_1e21_V_per_m2": -2.05, "asymmetry": 0.0}, "Se2": {"Vzz_1e21_V_per_m2": -7.81, "asymmetry": 0.21}}}, "ground_state": {"method": "r²SCAN", "program": "dft", "energy_above_hull_meV_per_atom": 31, "magnetic_order": "none"}, "notes_on_the_results": {"notes": ["Where the asymmetry is near 1, Vzz's sign and axis say little."]}, "run_times": {"this_property": ["r²SCAN single point with electric field gradients (16 atoms, 100 k-points): 26 s on 4 vCPUs (Intel Xeon)."]}}